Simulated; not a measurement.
{"formula": "C8H10N2O2", "space_group": "P2_1", "property": "Bader charges", "method": {"name": "r²SCAN+rVV10, with Bader's analysis of the density", "program": "our DFT code", "known_error": "In our tests on over 100 crystals, our DFT code's and VASP's mean charges of an element differed by 0.01 e in the median, and by about 0.3 e at most, in perchlorates, where our DFT code's match a calculation with all the electrons."}, "notes": ["Sites are numbered by element in the order of the structure's list, and are given only where an element's atoms differ by 0.05 e or more.", "A Bader charge is not an oxidation state: in a salt it's usually smaller, and in an alloy it also counts how the atoms share the space.", "Our own script averages the atoms' charges, and gives any maximum of the density on a bond between two like atoms of a non-metal or metalloid to those atoms.", "The remaining notes are on the crystal's structure and ground state.", "In a crystal of molecules, the gap in r²SCAN+rVV10 was typically 35 to 45% narrower than by G₀W₀ in our tests."], "values": {"mean_charges_e": {"C": 0.29, "H": 0.18, "O": -1.22, "N": -0.85}, "charges_of_unlike_sites_e": {"C1": -0.03, "C2": 0.48, "C3": -0.04, "C4": 0.48, "C5": -0.02, "C6": 1.54, "C7": -0.04, "C8": -0.04, "H1": 0.52, "H2": 0.05, "H3": 0.04, "H4": 0.06, "H5": 0.42, "H6": 0.1, "H7": 0.44, "H8": 0.08, "H9": 0.05, "H10": 0.03, "O1": -1.17, "O2": -1.27, "N1": -0.97, "N2": -0.73}, "mean_basin_volumes_Å3": {"C": 9.8, "H": 5.5, "O": 15.0, "N": 13.7}}, "structure": {"cell": {"a": 6.312, "b": 3.968, "c": 15.626, "beta": 98.78}, "sites": [["C", "2a", 0.0019, 0, 0.3537], ["C", "2a", 0.0677, 0.0495, 0.2734], ["C", "2a", 0.1304, 0.1199, 0.4279], ["C", "2a", 0.2271, 0.2375, 0.7993], ["C", "2a", 0.2561, 0.2261, 0.2673], ["C", "2a", 0.2976, 0.0597, 0.884], ["C", "2a", 0.3187, 0.2929, 0.4227], ["C", "2a", 0.38, 0.3464, 0.3419], ["H", "2a", 0.033, 0.2224, 0.9389], ["H", "2a", 0.081, 0.075, 0.4904], ["H", "2a", 0.145, 0.3672, 0.6404], ["H", "2a", 0.1931, 0.041, 0.7498], ["H", "2a", 0.3004, 0.6897, 0.0086], ["H", "2a", 0.3027, 0.2697, 0.2043], ["H", "2a", 0.3289, 0.0353, 0.0646], ["H", "2a", 0.3615, 0.3911, 0.7846], ["H", "2a", 0.4154, 0.3893, 0.4808], ["H", "2a", 0.4748, 0.9865, 0.6632], ["O", "2a", 0.0432, 0.4371, 0.8031], ["O", "2a", 0.463, 0.8866, 0.8917], ["N", "2a", 0.1753, 0.0905, 0.9458], ["N", "2a", 0.2205, 0.9009, 0.0228]], "relaxed_in": "r²SCAN+rVV10", "starting_structure": "a measured one from the Crystallography Open Database"}, "ground_state": {"method": "r²SCAN+rVV10", "program": "our DFT code", "energy_above_hull_meV_per_atom": 231, "magnetic_order": "none"}, "run_times": {"this_property": ["Our DFT code, r²SCAN+rVV10 single point with Bader charges (44 atoms, 100 k-points): 23 s on 16 vCPUs (AMD EPYC)."]}}